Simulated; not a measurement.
{"material": "amorphous SiO₂/largely crystalline HfO₂ with an oxide layer of 75% Li and 25% Dy", "family": "dipole layers between amorphous silica and largely crystalline hafnia", "design": {"dopant": "Li", "codopant": "Dy", "share": 25}, "added_cations_1e14_per_cm2": {"Dy": 1.81, "Li": 5.44}, "method": "Learned potentials made this structure. NEP89 quenched the two films, and PET-MAD relaxed them, and then, with every mass set to 25 u, melted the middle of the stack at 5000 K, held it at 3200 K for 4.5 ps, cooled it to 1400 K in 9 ps and then to 100 K, and relaxed it. r²SCAN in our DFT code at 500 eV (PAW, Γ point, dipole correction) then relaxed it for up to 12 steps, towards 0.12 eV/Å. Atoms tagged 0 stayed where the potentials put them, and those tagged 2 moved as one body. The undoped stacks' and crystalline oxides' values were calculated beforehand in our DFT code, with the same PAW files. A threshold shift is the vacuum step of a blank, which is the same stack with a layer of HfO₂, less this stack's. The learned potential is poor for open 4f shells, so it melted Y in place of Dy, and only the DFT relaxation tells the two apart. There Dy is trivalent, with its 4f electrons held in the core, so their levels are left out of the gap.", "check_against_measurements": "This method missed its check: for six elements, differences between mean shifts were 0.32 V off, where 0.25 was allowed and predicting no change gives 0.44. That supports a large change's direction, and not its size. The other quantities are unchecked. Measured with Dy alone, in other stacks: about −0.25 V from a 1 nm cap, of which an unknown share reached the interface (Van Elshocht et al., Journal of Vacuum Science and Technology B 27, 209, 2009). No measured shift was compared for Li.", "limits": "There is no silicon channel, gate metal or fixed charge, and the layer was put at the interface by hand. The potentials have no explicit long-range electrostatics. PET-MAD's energies favour large dipoles more than r²SCAN's do, so it probably exaggerates differences between layers. The slab's free faces can set its gap. The melt's height is fixed by an assumed volume for each oxide, which the added thickness mostly repeats.", "note": "This is one small glass. Its step scatters from glass to glass by 0.6 to 1.2 V, depending on the layer, so only the mean of many is a prediction. A state's shares are as our DFT code divides it among the atoms, and another division would give other shares.", "caution": "Some of these results are doubtful; see the notes after them.", "zero_of_the_shifts": "The blank only adds HfO₂ to HfO₂, which should shift nothing, yet its vacuum step lies 0.26 ± 0.05 V from that of the stack with no layer, for an unknown cause. So the zero of these shifts is unsure by about that much, and those from the blank were mostly more negative than the measured ones.", "threshold_shift_of_all_cells_V": {"mean": -0.707, "standard_error": 0.075, "cells": 128, "mean_from_the_stack_with_no_layer": -0.443}, "r2SCAN": {"vacuum_step_hafnia_less_silica_eV": -1.821, "slab_gap_eV": 3.816, "highest_filled_state_shares": {"Si": 0.03, "O": 0.92, "Hf": 0.02, "Dy": 0.0, "Li": 0.02}, "lowest_empty_state_shares": {"Si": 0.0, "O": 0.4, "Hf": 0.6, "Dy": 0.0, "Li": 0.0}, "threshold_shift_V": 0.026, "largest_force_left_eV_per_angstrom": 0.117, "dopants": {"Dy": {"effective_coordination_number": 4.48, "oxygen_bond_angstrom": 2.214, "share_of_its_oxygens_on_Si": 0.56, "share_of_its_oxygens_on_Hf": 0.56}, "Li": {"effective_coordination_number": 2.81, "oxygen_bond_angstrom": 1.946, "share_of_its_oxygens_on_Si": 0.47, "share_of_its_oxygens_on_Hf": 0.73}}, "Si_O_Si_bridges": 43, "oxygens_on_one_Si": 10, "O_O_bonds": 0}, "structure_from_the_learned_potentials": {"cell_angstrom": [10.5, 10.5, 28.0], "elements": "Si O O Si O O Si O O O O O O O O O O O Si Si O Si O O O O Si Si O O Si O O Si Si O Si O Si Si O O O O Si Si O O O O O O O Si Si O O O Si Si Si O O Si O O O Si O O O Si O O O O Hf O O O O Hf O O O O Hf O O O O O O Hf O Hf O O Hf O O O O Hf Hf Hf Hf Hf O Hf Hf Hf Hf O Hf Hf Hf O Hf O O O O Hf O Hf O O O O O O O O O O Hf O O Hf O Hf O O Dy O O Li Li Li Li Dy O O O Li Li O", "tags": "00100110100011011001000010011011101100100111100001101101110010010111010111121121111211222212122221221222112121112122112211122111221212221122211211111111111111", "positions_angstrom": [[9.808, 4.388, 6.181], [6.827, 3.411, 7.974], [9.816, 6.991, 12.234], [0.954, 9.727, 6.628], [6.502, 7.398, 5.632], [4.967, 6.622, 9.989], [2.963, 4.484, 9.307], [2.878, 5.903, 8.536], [8.638, 7.614, 9.944], [0.759, 0.532, 5.642], [5.803, 4.938, 6.184], [9.678, 7.114, 7.636], [4.706, 5.796, 12.439], [4.391, 1.254, 11.692], [9.866, 4.404, 7.795], [3.151, 8.407, 9.369], [9.917, 1.409, 12.133], [4.779, 7.23, 7.469], [6.358, 0.833, 6.616], [8.728, 0.585, 11.37], [8.28, 4.0, 5.786], [10.03, 7.358, 6.073], [0.396, 3.266, 5.688], [7.738, 0.859, 7.515], [6.114, 4.298, 10.496], [0.888, 8.255, 5.947], [6.811, 3.658, 6.378], [10.048, 7.133, 10.681], [2.42, 9.952, 11.391], [4.859, 0.7, 7.332], [0.088, 4.31, 9.231], [2.675, 7.345, 11.737], [7.284, 1.28, 11.746], [3.263, 0.778, 7.766], [5.808, 3.296, 9.24], [2.888, 4.766, 10.937], [3.914, 7.117, 8.812], [10.159, 9.804, 7.65], [5.861, 0.837, 11.032], [6.037, 6.415, 6.827], [4.265, 3.652, 8.793], [2.516, 5.655, 13.647], [5.908, 1.757, 9.687], [1.59, 3.773, 8.928], [5.77, 5.761, 11.13], [0.844, 1.93, 6.493], [7.196, 6.24, 7.986], [6.655, 10.052, 5.635], [10.175, 5.834, 5.506], [1.849, 2.023, 11.371], [0.037, 5.754, 9.96], [2.39, 1.992, 7.056], [0.669, 8.281, 10.343], [2.962, 0.93, 10.964], [7.415, 8.677, 6.029], [8.795, 9.668, 12.12], [10.088, 3.261, 10.375], [3.168, 0.931, 9.363], [9.21, 0.554, 8.162], [8.287, 7.394, 8.404], [0.374, 2.642, 11.675], [6.299, 2.237, 5.771], [8.869, 8.301, 5.385], [2.22, 8.51, 10.699], [10.222, 1.77, 7.692], [8.772, 2.077, 14.831], [5.913, 9.734, 10.979], [7.323, 2.164, 15.394], [7.6, 8.695, 7.672], [9.013, 0.497, 9.769], [2.43, 9.941, 7.296], [3.094, 5.832, 12.137], [7.411, 2.59, 17.116], [5.974, 8.496, 14.39], [2.455, 2.455, 18.366], [6.244, 8.892, 22.604], [6.244, 4.301, 16.959], [7.843, 8.059, 16.6], [2.745, 8.894, 22.606], [2.36, 3.268, 15.509], [1.013, 10.289, 16.969], [9.618, 9.317, 16.683], [9.877, 5.432, 14.759], [4.49, 6.489, 20.601], [4.504, 5.526, 16.666], [10.019, 7.699, 17.911], [4.488, 2.491, 22.178], [9.742, 6.453, 22.562], [0.992, 9.213, 20.792], [2.742, 3.639, 22.615], [4.79, 8.164, 16.805], [6.24, 1.198, 22.548], [6.33, 3.468, 15.098], [2.742, 10.328, 21.072], [0.984, 1.243, 20.593], [6.244, 10.329, 21.076], [4.488, 1.238, 20.592], [1.315, 5.294, 16.781], [9.743, 10.333, 21.078], [9.744, 8.896, 22.61], [9.754, 5.388, 18.979], [4.493, 9.211, 20.786], [7.992, 1.242, 20.596], [4.494, 7.745, 22.182], [0.902, 1.167, 18.494], [8.162, 1.267, 18.485], [0.99, 2.491, 22.183], [2.929, 4.034, 17.23], [6.237, 3.64, 22.605], [1.007, 6.394, 18.452], [8.065, 6.818, 18.388], [1.058, 4.568, 14.59], [7.995, 7.745, 22.183], [6.09, 5.207, 18.881], [6.24, 5.079, 21.081], [2.741, 5.08, 21.088], [4.659, 6.808, 18.482], [9.886, 2.399, 18.184], [0.993, 7.747, 22.187], [9.74, 1.2, 22.553], [4.739, 2.944, 17.422], [2.79, 10.478, 18.945], [4.325, 0.182, 16.753], [9.742, 5.083, 21.089], [7.995, 6.491, 20.6], [2.842, 9.261, 16.961], [9.713, 10.439, 18.968], [6.209, 0.504, 18.908], [7.993, 3.965, 20.795], [7.996, 9.214, 20.79], [2.654, 7.726, 18.263], [2.742, 6.452, 22.559], [6.344, 7.772, 18.818], [2.738, 1.198, 22.543], [0.991, 3.966, 20.8], [6.245, 6.449, 22.553], [6.312, 9.464, 16.138], [9.755, 9.323, 14.81], [4.488, 3.962, 20.79], [7.99, 2.493, 22.182], [9.74, 3.642, 22.615], [4.363, 1.261, 18.482], [2.627, 8.348, 15.266], [0.988, 6.494, 20.605], [7.021, 8.505, 12.327], [7.033, 6.445, 11.78], [6.343, 0.848, 15.215], [4.663, 1.831, 15.445], [8.638, 6.46, 15.556], [9.33, 5.359, 12.956], [10.108, 8.576, 13.177], [4.218, 7.086, 14.884], [8.028, 0.007, 16.948], [2.81, 5.264, 18.959], [0.483, 3.727, 12.852], [9.431, 4.125, 17.501], [9.522, 0.628, 14.042], [7.902, 5.43, 16.962]]}, "structure_after_r2SCAN": {"cell_angstrom": [10.5, 10.5, 28.0], "elements": "Si O O Si O O Si O O O O O O O O O O O Si Si O Si O O O O Si Si O O Si O O Si Si O Si O Si Si O O O O Si Si O O O O O O O Si Si O O O Si Si Si O O Si O O O Si O O O Si O O O O Hf O O O O Hf O O O O Hf O O O O O O Hf O Hf O O Hf O O O O Hf Hf Hf Hf Hf O Hf Hf Hf Hf O Hf Hf Hf O Hf O O O O Hf O Hf O O O O O O O O O O Hf O O Hf O Hf O O Dy O O Li Li Li Li Dy O O O Li Li O", "tags": "00100110100011011001000010011011101100100111100001101101110010010111010111121121111211222212122221221222112121112122112211122111221212221122211211111111111111", "positions_angstrom": [[9.808, 4.388, 6.181], [6.827, 3.411, 7.974], [9.805, 6.872, 12.21], [0.954, 9.727, 6.628], [6.502, 7.398, 5.632], [4.964, 6.594, 9.983], [2.954, 4.468, 9.268], [2.878, 5.903, 8.536], [8.64, 7.576, 9.946], [0.759, 0.532, 5.642], [5.803, 4.938, 6.184], [9.678, 7.114, 7.636], [4.688, 5.734, 12.406], [4.402, 1.192, 11.694], [9.866, 4.404, 7.795], [3.144, 8.397, 9.373], [9.935, 1.334, 12.068], [4.779, 7.23, 7.469], [6.358, 0.833, 6.616], [8.72, 0.522, 11.353], [8.28, 4.0, 5.786], [10.03, 7.358, 6.073], [0.396, 3.266, 5.688], [7.738, 0.859, 7.515], [6.114, 4.257, 10.492], [0.888, 8.255, 5.947], [6.811, 3.658, 6.378], [10.049, 7.066, 10.668], [2.435, 9.899, 11.404], [4.859, 0.7, 7.332], [0.1, 4.267, 9.204], [2.667, 7.271, 11.713], [7.278, 1.221, 11.734], [3.263, 0.778, 7.766], [5.803, 3.274, 9.231], [2.873, 4.692, 10.895], [3.914, 7.117, 8.812], [10.159, 9.804, 7.65], [5.864, 0.79, 11.001], [6.037, 6.415, 6.827], [4.265, 3.652, 8.793], [2.502, 5.502, 13.576], [5.898, 1.735, 9.677], [1.597, 3.748, 8.87], [5.768, 5.717, 11.11], [0.844, 1.93, 6.493], [7.196, 6.24, 7.986], [6.655, 10.052, 5.635], [10.175, 5.834, 5.506], [1.857, 1.969, 11.341], [0.054, 5.698, 9.949], [2.39, 1.992, 7.056], [0.66, 8.236, 10.361], [2.973, 0.874, 10.96], [7.415, 8.677, 6.029], [8.811, 9.611, 12.107], [10.082, 3.161, 10.274], [3.181, 0.897, 9.364], [9.21, 0.554, 8.162], [8.287, 7.394, 8.404], [0.364, 2.566, 11.583], [6.299, 2.237, 5.771], [8.869, 8.301, 5.385], [2.214, 8.463, 10.704], [10.222, 1.77, 7.692], [8.758, 1.815, 14.66], [5.922, 9.691, 10.915], [7.294, 1.884, 15.176], [7.6, 8.695, 7.672], [8.988, 0.445, 9.754], [2.43, 9.941, 7.296], [3.072, 5.75, 12.086], [7.356, 2.314, 16.901], [5.959, 8.284, 14.266], [2.416, 2.125, 18.128], [6.193, 8.518, 22.35], [6.168, 4.004, 16.697], [7.785, 7.797, 16.467], [2.695, 8.521, 22.351], [2.214, 2.971, 15.294], [0.983, 9.974, 16.752], [9.568, 9.011, 16.543], [9.799, 5.219, 14.657], [4.439, 6.115, 20.347], [4.444, 5.224, 16.42], [9.981, 7.371, 17.728], [4.438, 2.118, 21.923], [9.691, 6.079, 22.308], [0.941, 8.84, 20.538], [2.691, 3.266, 22.361], [4.744, 7.88, 16.648], [6.189, 0.825, 22.294], [6.284, 3.161, 14.846], [2.692, 9.955, 20.818], [0.934, 0.87, 20.338], [6.193, 9.956, 20.821], [4.437, 0.865, 20.338], [1.314, 5.042, 16.55], [9.692, 9.96, 20.824], [9.693, 8.523, 22.356], [9.694, 5.026, 18.716], [4.442, 8.838, 20.532], [7.942, 0.869, 20.342], [4.443, 7.372, 21.928], [0.859, 0.853, 18.247], [8.12, 0.976, 18.245], [0.939, 2.118, 21.928], [2.884, 3.701, 16.984], [6.186, 3.266, 22.351], [0.953, 6.071, 18.228], [8.016, 6.478, 18.162], [1.01, 4.433, 14.476], [7.944, 7.372, 21.929], [6.025, 4.824, 18.641], [6.19, 4.706, 20.827], [2.69, 4.707, 20.834], [4.595, 6.465, 18.257], [9.843, 2.082, 17.952], [0.942, 7.374, 21.933], [9.689, 0.827, 22.299], [4.679, 2.617, 17.155], [2.755, 10.146, 18.702], [4.268, -0.118, 16.494], [9.691, 4.709, 20.834], [7.945, 6.118, 20.346], [2.796, 8.938, 16.747], [9.662, 10.112, 18.71], [6.155, 0.144, 18.618], [7.942, 3.592, 20.541], [7.945, 8.84, 20.536], [2.592, 7.392, 18.045], [2.692, 6.079, 22.304], [6.285, 7.391, 18.636], [2.687, 0.824, 22.289], [0.94, 3.593, 20.546], [6.194, 6.076, 22.299], [6.255, 9.232, 16.013], [9.732, 9.059, 14.685], [4.437, 3.589, 20.536], [7.94, 2.12, 21.928], [9.689, 3.269, 22.36], [4.308, 0.94, 18.224], [2.603, 8.048, 15.056], [0.937, 6.12, 20.35], [7.029, 8.445, 12.268], [7.037, 6.382, 11.757], [6.32, 0.565, 14.998], [4.63, 1.501, 15.114], [8.502, 6.259, 15.315], [9.323, 5.185, 12.833], [10.183, 8.438, 13.071], [4.249, 6.834, 14.7], [8.006, -0.244, 16.706], [2.758, 4.907, 18.721], [0.426, 3.707, 12.69], [9.335, 3.803, 17.177], [9.574, 0.371, 13.943], [7.794, 5.16, 16.688]]}, "notes_on_the_results": {"known_limit": "Where our DFT code holds a lanthanide's 4f shell in the core, it uses pslibrary's PAW files with an added f projector. That projector was set by agreement with VASP, so a repeat in VASP isn't wholly independent. "}, "run_times": ["melt and quench of 2 cells with the learned potential PET-MAD, 64 runs (158 atoms): 2,567 to 4,824 s each on 4 vCPUs (AMD EPYC, Intel Xeon).", "r²SCAN relaxation in our DFT code, 128 runs (158 atoms): 110 to 700 s each on 16 vCPUs (AMD EPYC, Intel Xeon).", "HSE06 single point in our DFT code, 4 runs (158 atoms): 462 to 659 s each on 16 vCPUs (AMD EPYC)."]}